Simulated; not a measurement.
{"formula": "Cu2BSe3", "space_group": "Cmc2_1", "property": "band gap", "method": {"name": "HSE06, without phonons or spin–orbit coupling", "program": "dft", "known_error": "In our tests HSE06 closed several narrow gaps, of up to 0.3 eV, and an optical one of 0.75 eV. A zero can also be false where the real crystal has a lower symmetry."}, "notes": ["The calculation keeps the crystal's symmetry, so it could miss a gap that needs orbitals or charges to order, or atoms to pair."], "values": {"band_gap_eV": 0.0}, "structure": {"cell": {"a": 11.034, "b": 6.458, "c": 6.083}, "sites": [["Cu", "8b", 0.1597, 0.1606, 0], ["B", "4a", 0, 0.3472, 0.4788], ["Se", "4a", 0, 0.3598, 0.8364], ["Se", "8b", 0.1527, 0.19, 0.3841]], "relaxed_in": "r²SCAN", "starting_structure": "a calculated one from the Alexandria database"}, "ground_state": {"method": "r²SCAN", "program": "dft", "energy_above_hull_meV_per_atom": 28, "band_gap_eV": 0.0, "magnetic_order": "none"}, "run_times": {"this_property": ["HSE06 single point with band energies (12 atoms, 105 k-points, bands at 9 k-points): 57 s on 16 vCPUs (AMD EPYC).", "HSE06 single point (12 atoms, 105 k-points): 42 s on 16 vCPUs (AMD EPYC).", "Together these used 26 vCPU-minutes."]}}